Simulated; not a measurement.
{"formula": "Sc2NbRu5Si2", "space_group": "P4/mbm", "property": "electric field gradients and quadrupole couplings", "method": {"name": "r²SCAN", "program": "dft", "known_error": "In our tests on 74 crystals, 83 quadrupole couplings of various elements lay typically 10% from the measured ones, and within 25% four times in five, though small ones can be far off."}, "notes": ["The gradients are for atoms at rest. Vzz is the tensor's principal value of largest size. A coupling is the size of eQVzz/h, for the isotope's tabulated quadrupole moment Q (Stone, IAEA, INDC(NDS)-0833, 2021). A site's number counts its element's sites in the structure's order."], "caution": "Some of these results are doubtful; see the notes after them.", "values": {"sites": {"Sc": {"Vzz_1e21_V_per_m2": -2.13, "asymmetry": 0.6, "isotope": "45Sc", "quadrupole_coupling_size_MHz": 11.3, "highest_NQR_line_MHz": 2.33}, "Nb": {"Vzz_1e21_V_per_m2": -1.65, "asymmetry": 0.0, "Vzz_axis": "along c", "isotope": "93Nb", "quadrupole_coupling_size_MHz": 12.8, "highest_NQR_line_MHz": 2.13}, "Ru1": {"Vzz_1e21_V_per_m2": 9.26, "asymmetry": 0.01, "isotope": "101Ru", "quadrupole_coupling_size_MHz": 103, "highest_NQR_line_MHz": 30.9}, "Ru2": {"Vzz_1e21_V_per_m2": -5.89, "asymmetry": 0.65, "isotope": "101Ru", "quadrupole_coupling_size_MHz": 65.6, "highest_NQR_line_MHz": 18.4}, "Si": {"Vzz_1e21_V_per_m2": 0.2, "asymmetry": 0.06}}}, "structure": {"cell": {"a": 9.791, "c": 3.183}, "sites": [["Sc", "4g", 0.1724, 0.6724, 0], ["Nb", "2a", 0, 0, 0], ["Ru", "2c", 0, 0.5, 0.5], ["Ru", "8j", 0.0694, 0.2069, 0.5], ["Si", "4g", 0.3728, 0.8728, 0]], "relaxed_in": "r²SCAN", "starting_structure": "a calculated one from the Alexandria database"}, "ground_state": {"method": "r²SCAN", "program": "dft", "energy_above_hull_meV_per_atom": 0, "magnetic_order": "none"}, "notes_on_the_results": {"notes": ["By Löwdin's projections, Nb's d orbitals hold 4.09 electrons, and dxy + dx²−y² − (dxz + dyz)/2 − dz² is −0.07, with z along the axis of Vzz. These counts move charge from anions to cations, so they compare only between sites with like neighbours, and to about 0.03 electron. A positive imbalance makes Vzz more positive, but uneven p orbitals, which aren't counted, often outweigh it.", "At Sc, Ru1, Ru2 and Si, a coarser mesh of k-points may change the gradient by up to a quarter, or by 0.04 × 10²¹ V/m² where it is small."]}, "run_times": {"this_property": ["r²SCAN single point with electric field gradients, 2 runs (20 atoms): 12 s (288 k-points) and 18 s (600 k-points) on 16 vCPUs (AMD EPYC).", "r²SCAN single point (20 atoms, 288 k-points): 16 s on 16 vCPUs (AMD EPYC).", "Together these used 12 vCPU-minutes."]}}